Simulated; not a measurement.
{"formula": "Ga3PSe3", "space_group": "Pmn2_1", "property": "spin–orbit splittings at the band edges", "method": {"name": "r²SCAN with spin–orbit coupling", "program": "dft", "known_error": "In our tests on 11 semiconductors with no atom heavier than tellurium, r²SCAN's split-off energies were typically 5% under the measured ones (in Carrier and Wei, arXiv:cond-mat/0403409), while its gaps are usually too narrow, and its spin splittings have had only one test against measurement (Sakano et al., arXiv:1205.3005)."}, "notes": ["The bands, and so the gap, were made self-consistent with spin–orbit coupling, with no atom moved.", "The remaining notes are on the crystal's structure and ground state.", "The gap in r²SCAN is typically 20 to 30% too narrow, by our tests."], "values": {"r²SCAN_gap_without_the_coupling_eV": 1.16, "r²SCAN_gap_with_the_coupling_eV": 1.16, "valence_top_at": "Γ", "conduction_bottom_at": "Γ", "valence_spin_splitting_meV": 0, "valence_spin_splitting_coefficient_α_eV_Å": "under 0.05", "conduction_spin_splitting_meV": 0, "conduction_spin_splitting_coefficient_α_eV_Å": "under 0.05"}, "structure": {"cell": {"a": 3.86, "b": 15.504, "c": 5.553}, "sites": [["Ga", "2a", 0, 0.0587, 0], ["Ga", "2a", 0, 0.5683, 0.0077], ["Ga", "2a", 0, 0.8108, 0.0114], ["P", "2a", 0, 0.9368, 0.2537], ["Se", "2a", 0, 0.1916, 0.2349], ["Se", "2a", 0, 0.4329, 0.2329], ["Se", "2a", 0, 0.6889, 0.2604]], "relaxed_in": "r²SCAN", "starting_structure": "a calculated one, made by putting other elements into a structure from the Materials Project or the Crystallography Open Database and relaxing it with the learned potential PET-OMat"}, "ground_state": {"method": "r²SCAN", "program": "dft", "energy_above_hull_meV_per_atom": 6, "magnetic_order": "none"}, "notes_on_the_results": {"notes": ["Without the coupling, neither edge is a threefold level that lies clear of the other bands, so no split-off energy is given.", "Spins at the valence edge: the band's two branches lie within 1 meV of each other. Near Γ they have no splitting that is linear in k, or one with a coefficient under 0.05 eV Å. The fit gives about 0.032, which is too small to be resolved here.", "Spins at the conduction edge: the band's two branches lie within 1 meV of each other. Near Γ they have no splitting that is linear in k, or one with a coefficient under 0.05 eV Å. The fit gives about 0.030, which is too small to be resolved here."]}, "run_times": {"this_property": ["r²SCAN+SOC single point with band energies (14 atoms, 24 k-points, with a search for the band edges over many further k-points): 65 s on 16 vCPUs (AMD EPYC)."]}}